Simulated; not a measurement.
{"formula": "BaCaN", "space_group": "P3m1", "property": "electric field gradients and quadrupole couplings", "method": {"name": "r²SCAN+rVV10", "program": "dft", "known_error": "In our tests on 74 crystals, 83 quadrupole couplings of various elements lay typically 10% from the measured ones, and within 25% four times in five, though small ones can be far off."}, "notes": ["The gradients are for atoms at rest. Vzz is the tensor's principal value of largest size. A coupling is the size of eQVzz/h, for the isotope's tabulated quadrupole moment Q (Stone, IAEA, INDC(NDS)-0833, 2021)."], "caution": "Some of these results are doubtful; see the notes after them.", "values": {"sites": {"Ba": {"Vzz_1e21_V_per_m2": -16.2, "asymmetry": 0.0, "isotope": "137Ba", "quadrupole_coupling_size_MHz": 92.5, "highest_NQR_line_MHz": 46.2}, "Ca": {"Vzz_1e21_V_per_m2": 1.19, "asymmetry": 0.0, "isotope": "43Ca", "quadrupole_coupling_size_MHz": 1.17, "highest_NQR_line_MHz": 0.251}, "N": {"Vzz_1e21_V_per_m2": 0.86, "asymmetry": 0.0, "Vzz_axis": "along c", "isotope": "14N", "quadrupole_coupling_size_MHz": 0.423, "highest_NQR_line_MHz": 0.317}}}, "structure": {"cell": {"a": 3.757, "c": 7.025}, "sites": [["Ba", "1a", 0, 0, 0], ["Ca", "1b", "1/3", "2/3", 0.3934], ["N", "1c", "2/3", "1/3", 0.2191]], "relaxed_in": "r²SCAN+rVV10", "starting_structure": "a calculated one from the Alexandria database"}, "ground_state": {"method": "r²SCAN+rVV10", "program": "dft", "energy_above_hull_meV_per_atom": 52, "magnetic_order": "none"}, "notes_on_the_results": {"notes": ["By Löwdin's projections, N's p orbital along the axis of Vzz holds 1.40 electrons, and the two across it 1.42 each on average. These counts move charge from anions to cations, so they compare only between sites with like neighbours, and to about 0.03 electron. In our tests an imbalance of under 0.2 electron followed the gradient poorly.", "At Ba and Ca, a coarser mesh of k-points may change the gradient by up to a quarter, or by 0.04 × 10²¹ V/m² where it is small."]}, "run_times": {"this_property": ["r²SCAN+rVV10 single point with electric field gradients, 2 runs (3 atoms): 11 s (5,808 k-points) and 15 s (13,872 k-points) on 16 vCPUs.", "r²SCAN+rVV10 single point (3 atoms, 3,000 k-points): 25 s on 4 vCPUs (Intel Xeon).", "Together these used 8.6 vCPU-minutes."]}}